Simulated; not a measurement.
{"formula": "AgF", "space_group": "P2_1/m", "property": "relaxed structure and formation energy", "method": {"name": "r²SCAN", "program": "dft", "known_error": "On oxides and halides in our tests, it missed measured formation enthalpies by 0.07 eV per atom and volumes by 1% on average. Its competing phases and elements may have used any of our builds. Put on one zero, their energies agreed within 0.13 meV per atom in nine of ten, but about one magnetic run in fifty ended in another state."}, "notes": ["A learned potential took the relaxation's first steps, and DFT finished it. No distortion of lower symmetry was looked for, except any that an order of spins or orbitals brings, so the crystal may be unstable against one.", "The hull is built from a list of measured and predicted phases of these elements, in the same method. Most of those were relaxed by a learned potential and then loosely by DFT, which in a few left the potential's cell as it was.", "In our tests the cohesive energies of 22 transition metals missed by 0.4 eV per atom on average, and a compound carries its elements' errors in proportion.", "The formation energy is relative to fcc Ag and F₂ molecules.", "r²SCAN puts Cu's and Ag's filled d levels too high, so such a compound's gap is typically 1 to 2 eV too narrow, and can close."], "caution": "Some of these results are doubtful; see the notes after them.", "values": {"formation_energy_eV_per_atom": -1.15, "energy_above_hull_meV_per_atom": 9, "cohesive_energy_eV_per_atom": 3.02, "band_gap_eV": 0.0, "states_at_fermi_level_per_eV_per_atom": 0.03, "unenhanced_sommerfeld_coefficient_mJ_per_K2_per_mol_of_atoms": 0.08, "density_g_per_cm3": 7.35, "volume_Å3_per_atom": 14.34, "magnetic_order": "none", "dimensions_of_bonding": 3, "is_polar": false, "nearest_neighbours_Å": {"Ag–F": 2.43}, "neighbours": {"Ag": "6 F at 2.43 to 2.54 Å and 4 Ag (2 at 2.92 and 2 at 3.17 Å) [AgF₆ octahedron, angles 80 to 109°]", "F": "6 Ag at 2.43 to 2.54 Å"}, "lowest_mixture_of_other_formulas": [{"formula": "Ag5F4", "space_group": "C2/m", "share_of_atoms": 0.562, "formation_energy_eV_per_atom": -1.064, "structure_is_from": "our own calculations"}, {"formula": "Ag3F4", "space_group": "I-42d", "share_of_atoms": 0.438, "formation_energy_eV_per_atom": -1.241, "structure_is_by_analogy": true}], "energy_above_that_mixture_meV_per_atom": -8}, "measured": ["Measured on AgF (Fm-3m): band gap 2.8 eV (4.8 K).", "Measured on AgF (Fm-3m): cohesive energy 571 kJ/mol (heats of formation).", "Measured on AgF (Fm-3m): cohesive energy 136 kcal/mol (six-coordinate structure).", "Measured on AgF (Fm-3m): density 7.076 g/cm³ (293 K).", "Measured on AgF (rock salt (B1), Fm-3m): density 7.076 g/cm³.", "Measured on AgF (rock salt (B1), Fm-3m): formation enthalpy -204.6 kJ/mol (298.15 K).", "Measured on AgF (fluorargyrite): formation enthalpy -48.9 kcal/mol (298 K).", "Measured on AgF (Fm-3m): formation enthalpy -204.6 kJ/mol, or -1.06 eV/atom (298 K).", "Measured on AgF (Fm-3m): volume 14.89 Å³/atom (diffraction)."], "structure": {"cell": {"a": 3.719, "b": 3.173, "c": 4.933, "beta": 99.77}, "sites": [["Ag", "2e", 0.1971, 0.25, 0.2254], ["F", "2e", 0.2997, 0.25, 0.7292]], "relaxed_in": "r²SCAN", "before_relaxation": {"source": "a calculated one from the Open Quantum Materials Database", "space_group": "P2_1/m", "cell": {"a": 3.431, "b": 3.406, "c": 4.956, "beta": 100.29}, "sites": [["Ag", "2e", 0.1859, 0.25, 0.2217], ["F", "2e", 0.3085, 0.25, 0.7271]]}}, "notes_on_the_results": {"notes": ["The states at the Fermi level are averaged over about 0.1 eV. Its bands overlap so little that this average may be what gives it most of them, so they and the Sommerfeld coefficient are only rough.", "Through its 6 F, Ag shares edges with 12 Ag, and corners with 6 Ag (Ag–F–Ag 163 to 170°).", "The crystal lies 9 meV per atom above another structure of this formula, one from our own calculations in space group P6_3/mmc. That structure has a formation energy of −1.159 eV per atom and 14.1 Å³ per atom, and is listed with 4 atoms in its primitive cell. On its own mesh of k-points, that structure's gap is 0.2 eV in r²SCAN (a full calculation, which looks between those k-points, may find it up to 1 eV narrower, or closed).", "Another structure of this formula, a measured one (COD 9008598) in space group Fm-3m, lies 11 meV per atom above the crystal.", "No lower state came from starting with parallel or opposed spins.", "Any gap is under 0.05 eV, as the valence and conduction bands touch or nearly do."]}, "run_times": {"relaxation_and_ground_state": ["The learned potential PET-MAD, first guess at the structure, which DFT may not use (4 atoms): 10 s on 4 vCPUs (AMD EPYC).", "r²SCAN single point, 11 runs: from 6 s (4 atoms, 320 k-points, light settings) to 12 s (4 atoms, 320 k-points, spin-polarised, light settings) on 4 vCPUs (AMD EPYC), summing to 92 s.", "r²SCAN relaxation (4 atoms, 640 k-points, 9 steps): 23 s on 4 vCPUs (AMD EPYC).", "r²SCAN relaxation (4 atoms, 3,600 k-points, 7 steps): 26 s on 16 vCPUs (AMD EPYC).", "r²SCAN single point with band energies, 3 runs (4 atoms, 756 k-points): from 9 s (bands at 1,732 k-points) to 10 s (bands at 984 k-points) on 16 vCPUs (AMD EPYC), summing to 28 s.", "r²SCAN single point with band energies (4 atoms, 756 k-points, bands at 20 k-points): 8 s on 4 vCPUs (AMD EPYC).", "Together these used 23 vCPU-minutes."]}}